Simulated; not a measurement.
{"formula": "FrGdMo2O8", "space_group": "P-3m1", "property": "effective masses", "method": {"name": "r²SCAN+U without spin–orbit coupling or phonons, as the bare bands' conductivity masses, averaged over each edge's carriers at 300 K", "program": "The DFT code and BoltzTraP2 26.3.1"}, "notes": ["A carrier's mass is the harmonic mean over directions.", "The distance to the next band is the least at one k-point, among the states within 0.1 eV of the edge.", "A density-of-states mass is that of one band with both spins which would hold as many carriers.", "Spin–orbit coupling on its heavy atoms can change the masses markedly.", "The moments are held in their order, which a real crystal may have lost at 300 K. Another order, even of nearly the same energy, can halve or double a heavy mass.", "These masses can depend strongly on the U, and with the same U two codes differed by a quarter in one of our tests. Real carriers in such a crystal may hop as small polarons, which are left out.", "The remaining notes are on the crystal's structure and ground state.", "Nearly all the compounds of Fr from which the hull is built are copies of like elements' compounds, so a missing competing phase is likelier than usual.", "In our tests on oxides, the gap in r²SCAN with a U missed measured ones by 0.5 eV on average, and was about as often too wide as too narrow.", "r²SCAN+U can choose the wrong magnetic order, or give one to a crystal that really has none."], "caution": "Some of these results are doubtful; see the notes after them.", "structure": {"cell": {"a": 6.066, "c": 8.434}, "sites": [["Fr", "1a", 0, 0, 0], ["Gd", "1b", 0, 0, 0.5], ["Mo", "2d", "1/3", "2/3", 0.268], ["O", "2d", "1/3", "2/3", 0.0637], ["O", "6i", 0.1727, 0.8273, 0.3355]], "relaxed_in": "r²SCAN+U (U = 2.7 eV on Mo)", "starting_structure": "a guess, made by putting other elements into another crystal's structure, with its cell estimated from like compounds, by learned potentials and a fit to DFT's volumes"}, "values": {"electron_mass_mₑ": 1.5, "electron_masses_by_direction_mₑ": {"in the ab plane": 1.1, "along c": 4.7}, "electron_density_of_states_mass_mₑ": 1.5, "effective_density_of_conduction_states_at_300_K_per_cm3": 4.8e+19, "conduction_bottom_at": "Γ", "distance_to_the_next_conduction_band_of_its_spin_eV": 0.0, "distance_to_the_conduction_bottom_of_the_other_spin_eV": 0.14, "hole_mass_mₑ": 7.3, "hole_masses_by_direction_mₑ": {"in the ab plane": 11, "along c": 4.5}, "hole_density_of_states_mass_mₑ": 11, "effective_density_of_valence_states_at_300_K_per_cm3": 8.5e+20, "valence_top_at": "K", "distance_to_the_next_valence_band_of_its_spin_eV": 0.0, "distance_to_the_valence_top_of_the_other_spin_eV": 0.03}, "ground_state": {"method": "r²SCAN+U", "program": "dft", "energy_above_hull_meV_per_atom": 29, "magnetic_order": "ferromagnetic", "kind_of_order_is_decided_in_this_method": false}, "notes_on_the_results": {"notes": ["Two bands of one spin meet at the conduction bottom, to within 5 meV.", "HSE06 puts the valence top at M, so the holes' masses may differ from these.", "The remaining notes are on the crystal's structure and ground state.", "The crystal lies 29 meV per atom above another structure of this formula, one built by analogy with a form of CsGdMo₂O₈, in space group P2/c.", "The magnetic order is undecided, since the lowest states are too close to rank with confidence.", "The gap depends on the order: in r²SCAN+U and on the same k-points, another state, with opposed spins and no net moment, has a gap that is 0.09 eV wider."], "on_the_method": {"known_error": "We have no test on magnets or on bands as narrow as its holes', whose masses depend strongly on the functional and the U, and whose real carriers often hop as small polarons."}}, "run_times": {"this_property": ["r²SCAN+U single point with band energies, 5 runs (12 atoms, 144 k-points, spin-polarised): from 16 s (bands at 63 k-points) to 92 s (bands at 320 k-points) on 16 vCPUs, summing to 4.9 min.", "BoltzTraP2, band interpolation and Boltzmann transport (12 atoms, 19 bands, 256 irreducible k-points): 10 s on 4 vCPUs (AMD EPYC).", "Together these used 79 vCPU-minutes."]}}